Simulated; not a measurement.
{"formula": "KP", "space_group": "P2_12_12_1", "property": "phonon spectrum", "method": {"name": "harmonic phonons by finite displacements in r²SCAN+rVV10", "program": "The DFT code for the forces and phonopy 4.13 for the dynamical matrices, with our own scripts for the force constants, their interpolation and the sums", "known_error": "In our tests of r²SCAN on insulators without moments, the highest optical frequency at Γ, without any longitudinal shift, was typically 1.3% from the measured one (91 crystals) and the entropy at 298 K 1.2% (62), with nine in ten within about 6 and 4%, but one soft polar mode was 30% too low. Those tests had phonopy's usual interpolation, and not this one, which hasn't been tested against measurement. It's least sure for the softest sound waves, which it can make too stiff or too soft, and so for the displacements, above all in layers, chains or molecules."}, "notes": ["The force constants are from frozen waves at 8 distinct wavevectors, on a superlattice that is at least 12 Å across.", "The LO–TO splitting is from Born charges and ε∞ found by perturbation theory with r²SCAN.", "The optical frequencies at Γ are without the shift of the longitudinal modes.", "The sums over the modes are given whether or not the crystal survives to each temperature, and leave out anharmonicity and thermal expansion.", "An instability between the calculated wavevectors could be missed, as could a weak one to a uniform strain.", "The Debye temperature is that of a Debye spectrum with the same mean frequency, and can lie far from the usual one, which rests on the sound waves.", "Wavevectors q are in the reciprocal axes of the conventional cell.", "The remaining notes are on the crystal's structure and ground state.", "The gap in r²SCAN+rVV10 is typically 20 to 30% too narrow, by our tests."], "caution": "The crystal's structure or ground state is in some doubt; see the notes after the results.", "values": {"has_imaginary_modes": false, "highest_frequency_cm-1": 379, "optical_frequencies_at_gamma_cm-1": [41, 48, 63, 70, 75, 93, 94, 95, 101, 104, 108, 109, 110, 113, 123, 128, 131, 136, 137, 141, 143, 144, 154, 157, 161, 161, 170, 186, 190, 212, 214, 240, 240, 244, 248, 253, 258, 334, 335, 356, 357, 357, 359, 373, 373], "highest_longitudinal_frequency_at_gamma_cm-1": 374, "frequencies_at_zone_boundary_cm-1": {"q = (0, 0, 1/2)": [28, 28, 41, 41, 49, 49, 70, 70, 93, 93, 99, 99, 102, 102, 109, 109, 121, 121, 128, 128, 136, 136, 141, 141, 146, 146, 159, 159, 183, 183, 189, 189, 213, 213, 240, 240, 250, 250, 256, 256, 335, 335, 357, 357, 358, 358, 373, 373], "q = (0, 1/2, 1/2)": [30, 30, 61, 61, 62, 62, 74, 74, 92, 92, 93, 93, 109, 109, 119, 119, 123, 123, 127, 127, 134, 134, 136, 136, 148, 148, 159, 159, 164, 164, 192, 192, 211, 211, 241, 241, 247, 247, 258, 258, 335, 335, 357, 357, 358, 358, 373, 373], "q = (0, 1/2, 0)": [35, 35, 44, 44, 68, 68, 82, 82, 92, 92, 96, 96, 110, 110, 113, 113, 118, 118, 128, 128, 134, 134, 139, 139, 148, 148, 155, 155, 169, 169, 192, 192, 211, 211, 242, 242, 246, 246, 258, 258, 335, 335, 356, 356, 358, 358, 373, 373], "q = (1/2, 0, 0)": [42, 42, 74, 74, 76, 76, 81, 81, 85, 85, 91, 91, 105, 105, 108, 108, 118, 118, 121, 121, 128, 128, 137, 137, 143, 143, 156, 156, 177, 177, 184, 184, 204, 204, 212, 212, 278, 278, 280, 280, 341, 341, 342, 342, 376, 376, 376, 376], "q = (1/2, 0, 1/2)": [44, 44, 73, 73, 75, 75, 78, 78, 86, 86, 89, 89, 105, 105, 109, 109, 118, 118, 122, 122, 136, 136, 138, 138, 144, 144, 148, 148, 180, 180, 180, 180, 208, 208, 211, 211, 279, 279, 279, 279, 341, 341, 341, 341, 376, 376, 376, 376], "q = (1/2, 1/2, 0)": [59, 59, 63, 63, 81, 81, 85, 85, 94, 94, 98, 98, 102, 102, 104, 104, 118, 118, 120, 120, 132, 132, 134, 134, 150, 150, 151, 151, 173, 173, 180, 180, 206, 206, 211, 211, 279, 279, 280, 280, 340, 340, 341, 341, 376, 376, 377, 377], "q = (1/2, 1/2, 1/2)": [60, 60, 60, 60, 83, 83, 83, 83, 96, 96, 96, 96, 104, 104, 104, 104, 118, 118, 118, 118, 133, 133, 133, 133, 153, 153, 153, 153, 175, 175, 175, 175, 209, 209, 209, 209, 280, 280, 280, 280, 340, 340, 340, 340, 376, 376, 376, 376]}, "dispersion_cm-1": {"(ζ, 0, 0)": {"ζ = 0": [0, 0, 0, 41, 48, 63, 70, 75, 93, 94, 95, 101, 107, 109, 110, 113, 113, 123, 128, 131, 136, 137, 143, 143, 144, 154, 157, 161, 163, 170, 190, 199, 212, 215, 240, 240, 244, 248, 253, 258, 334, 335, 356, 357, 357, 359, 373, 373], "ζ = 1/4*": [19, 42, 50, 51, 66, 69, 75, 79, 81, 93, 97, 98, 102, 105, 107, 115, 118, 119, 122, 130, 134, 138, 139, 140, 141, 144, 155, 161, 166, 179, 187, 195, 198, 205, 222, 226, 264, 265, 272, 275, 336, 338, 349, 350, 363, 363, 378, 378], "ζ = 1/2": [42, 42, 74, 74, 76, 76, 81, 81, 85, 85, 91, 91, 105, 105, 108, 108, 118, 118, 121, 121, 128, 128, 137, 137, 143, 143, 156, 156, 177, 177, 184, 184, 204, 204, 212, 212, 278, 278, 280, 280, 341, 341, 342, 342, 376, 376, 376, 376]}, "(0, ζ, 0)": {"ζ = 0": [0, 0, 0, 41, 48, 70, 72, 75, 93, 94, 95, 101, 104, 108, 109, 110, 114, 123, 128, 131, 136, 137, 141, 143, 144, 154, 157, 161, 170, 186, 190, 190, 212, 214, 240, 243, 244, 248, 253, 258, 334, 335, 356, 357, 358, 359, 373, 374], "ζ = 1/4*": [21, 26, 44, 49, 56, 61, 77, 80, 89, 91, 97, 100, 102, 107, 111, 115, 117, 125, 128, 131, 133, 136, 139, 142, 145, 150, 155, 160, 167, 181, 189, 193, 212, 213, 241, 242, 244, 247, 255, 259, 334, 335, 356, 357, 358, 359, 373, 374], "ζ = 1/2": [35, 35, 44, 44, 68, 68, 82, 82, 92, 92, 96, 96, 110, 110, 113, 113, 118, 118, 128, 128, 134, 134, 139, 139, 148, 148, 155, 155, 169, 169, 192, 192, 211, 211, 242, 242, 246, 246, 258, 258, 335, 335, 356, 356, 358, 358, 373, 373]}, "(0, 0, ζ)": {"ζ = 0": [0, 0, 0, 42, 48, 63, 70, 75, 93, 94, 95, 101, 104, 108, 110, 113, 114, 124, 128, 131, 136, 137, 141, 143, 144, 157, 157, 161, 161, 186, 190, 192, 212, 214, 240, 240, 248, 253, 253, 258, 334, 335, 356, 357, 357, 359, 373, 374], "ζ = 1/4*": [15, 22, 29, 38, 51, 57, 63, 80, 90, 94, 99, 101, 103, 106, 108, 111, 116, 124, 126, 132, 134, 138, 140, 142, 145, 149, 158, 160, 173, 187, 189, 191, 212, 214, 240, 240, 248, 252, 254, 258, 335, 335, 356, 357, 358, 359, 373, 374], "ζ = 1/2": [28, 28, 41, 41, 49, 49, 70, 70, 93, 93, 99, 99, 102, 102, 109, 109, 121, 121, 128, 128, 136, 136, 141, 141, 146, 146, 159, 159, 183, 183, 189, 189, 213, 213, 240, 240, 250, 250, 256, 256, 335, 335, 357, 357, 358, 358, 373, 373]}}, "density_of_states": {"bin_width_cm-1": 20, "percent_of_modes": [0, 2, 5, 7, 10, 12, 13, 9, 5, 5, 5, 2, 3, 5, 1, 0, 4, 6, 7]}, "mean_frequency_cm-1": 176, "mean_frequency_by_element_cm-1": {"K": 116, "P": 236}, "debye_temperature_of_the_mean_frequency_K": 337, "widest_gap_cm-1": 53, "branch_groups": [{"branches": 40, "range_cm-1": [0, 281], "kinetic_energy_percent": {"K": 60, "P": 40}}, {"branches": 8, "range_cm-1": [334, 379], "kinetic_energy_percent": {"P": 99}}], "zero_point_energy_meV_per_atom": 32.7, "vibrational_free_energy_meV_per_atom": {"50 K": 32, "100 K": 28, "200 K": 8, "298 K": -23, "600 K": -159, "1000 K": -399}, "vibrational_entropy_J_per_K_mol_atoms": {"50 K": 4.3, "100 K": 12.4, "200 K": 25.4, "298 K": 34.3, "600 K": 51.0, "1000 K": 63.6}, "isochoric_heat_capacity_J_per_K_mol_atoms": {"50 K": 7.9, "100 K": 15.5, "200 K": 21.3, "298 K": 23.1, "600 K": 24.5, "1000 K": 24.8}, "isochoric_specific_heat_at_298_K_J_per_g_K": 0.661, "mean_on_site_force_constant_N_per_m": {"K": 35, "P": 121}, "rms_displacement_along_one_axis_at_298_K_Å": {"K": 0.163, "P": 0.125}, "rms_displacement_along_one_axis_at_0_K_Å": {"K": 0.067, "P": 0.057}, "rms_displacement_by_axis_at_298_K_Å": {"K": {"a": 0.146, "b": 0.186, "c": 0.155}, "P": {"a": 0.121, "b": 0.132, "c": 0.122}}}, "structure": {"cell": {"a": 6.002, "b": 6.465, "c": 11.217}, "sites": [["K", "4a", 0.0995, 0.1185, 0.4146], ["K", "4a", 0.1697, 0.3409, 0.7782], ["P", "4a", 0.0932, 0.5796, 0.5278], ["P", "4a", 0.1705, 0.186, 0.1032]], "relaxed_in": "r²SCAN+rVV10", "starting_structure": "a measured one from the Crystallography Open Database"}, "ground_state": {"method": "r²SCAN+rVV10", "program": "dft", "energy_above_hull_meV_per_atom": 0, "magnetic_order": "none"}, "notes_on_the_results": {"notes": ["For the interpolation, each force constant, apart from the dipoles' part, which is summed by Ewald's method, is shared among its pair's periodic images, with weights that fall as the seventh power of their distance, and the shares are then adjusted to meet Born and Huang's conditions of rotational invariance and zero stress. That leaves the modes at the superlattice's own wavevectors as they were calculated.", "The zone's boundary is listed only where a wave doubles the cell. The softest mode there has 58% of its kinetic energy on K and 42% on P, and moves the atoms mostly along b.", "The dispersion's lines are in the reciprocal axes of the conventional cell, and run from Γ up to the wave that doubles the primitive cell. A point with * is interpolated, which is least sure for the lowest branches, and can make a real mode imaginary, or an imaginary one real. At ζ = 0 the longitudinal modes have their shift for that direction.", "The remaining notes are on the crystal's structure and ground state.", "Only estimates put some other structures of this formula higher, so one may still be lower. They rest partly on stored DFT results in the DFT code's r²SCAN, shifted by a fit to the scale of the DFT code's r²SCAN+rVV10, and partly on a structure that a learned potential relaxed, and DFT didn't."]}, "run_times": {"this_property": ["r²SCAN+rVV10 single point (16 atoms, 64 k-points): 23 s on 4 vCPUs (AMD EPYC).", "r²SCAN+rVV10 single point, 108 runs: from 9 s (16 atoms, 64 k-points) to 30 s (32 atoms, 32 k-points) on 16 vCPUs (AMD EPYC), summing to 36 min.", "r²SCAN DFPT permittivity and Born charges with their ground state (16 atoms, 75 k-points, further k-points of its own for the field's response): 45 s on 16 vCPUs (AMD EPYC).", "phonopy, phonon spectrum and thermal properties from given force constants (16 atoms): 3 s on 4 vCPUs (AMD EPYC).", "phonopy, phonon spectrum and thermal properties from given force constants (16 atoms): 22 s on 1 vCPU (Intel Xeon).", "phonopy, phonon density of states from given force constants (16 atoms): 4 s on 1 vCPU (Intel Xeon).", "phonopy, phonon dispersion from given force constants (16 atoms): 1 s on 1 vCPU (Intel Xeon).", "Together these used 9.9 vCPU-hours."]}}